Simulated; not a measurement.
{"formula": "Mg4Ta2O9", "space_group": "P-3c1", "property": "relaxed structure and ground state", "method": {"name": "BEEF-vdW", "program": "VASP 6.6.1", "in_general": "The crystal is relaxed with density functional theory in VASP, a plane-wave PAW code, using BEEF-vdW, a nonlocal van der Waals functional that was trained on molecules, solids and surfaces, with spin. DFT starts from a learned potential's guess (PET-MAD or PET-OMat) where that lies near the starting structure, and from the starting structure too where the guess goes far. A few collinear magnetic orders are tried wherever a moment survives, and the relaxation keeps the starting symmetry unless such an order lowers it. All this is at 0 K, for perfectly ordered crystals, without zero-point energy, spin–orbit coupling or a Hubbard U. VASP gives the energies, forces and stresses, and our own optimiser moves the atoms and the cell, with the stress corrected for the finite cutoff."}, "structure": {"cell": {"a": 5.223, "c": 14.223}, "sites": [["Mg", "4d", "1/3", "2/3", 0.0164], ["Mg", "4d", "1/3", "2/3", 0.3082], ["Ta", "4c", 0, 0, 0.1428], ["O", "6f", 0.2879, 0, 0.25], ["O", "12g", 0.0282, 0.3443, 0.9151]], "relaxed_in": "BEEF-vdW", "starting_structure": "a measured one from the Crystallography Open Database", "before_relaxation": {"space_group": "P-3c1", "cell": {"a": 5.165, "c": 14.046}, "sites": [["Mg", "4d", "1/3", "2/3", 0.0164], ["Mg", "4d", "1/3", "2/3", 0.3085], ["Ta", "4c", 0, 0, 0.1426], ["O", "6f", 0.29, 0, 0.25], ["O", "12g", 0.033, 0.351, 0.914]]}}, "values": {"volume_Å3_per_atom": 11.2, "density_g_per_cm3": 5.96, "formation_energy_eV_per_atom": -2.867, "band_gap_eV": 4.31, "least_direct_gap_eV": 4.33, "magnetic_order": "none"}, "measured": ["Measured at an unlisted temperature: a = 5.165 Å and c = 14.046 Å (Halle and Müller-Buschbaum, Zeitschrift für anorganische und allgemeine Chemie, 1988; COD 2002422). The relaxed volume is 3.5% larger. In the measured cell, the relaxed fractional coordinates put every atom within 0.04 Å of its measured place."], "notes_on_the_results": {"notes": ["Relaxed Mg₄Ta₂O₉: space group P-3c1, 30 atoms in the primitive cell, 11.20 Å³ per atom, 5.96 g/cm³", "Neighbours: Mg1 has 6 O (3 at 2.10 and 3 at 2.18 Å) [MgO₆ octahedron, angles 81 to 100°]. Mg2 has 6 O (3 at 2.05 and 3 at 2.24 Å) [MgO₆ octahedron, angles 79 to 105°]. Ta has 6 O (3 at 1.92 and 3 at 2.14 Å) [TaO₆ octahedron, uneven bonds, angles 75 to 103°]. O1 has 2 Mg at 2.05 Å and 2 Ta at 2.14 Å. O2 has 1 Ta at 1.92 Å and 3 Mg (1 at 2.10, 1 at 2.18 and 1 at 2.24 Å). The shortest Mg–Mg distance is 2.96 Å, Ta–Ta 3.05 Å and Mg–Ta 3.09 Å.", "Formation energy: −2.867 eV per atom, from hcp Mg (space group P6_3/mmc), bcc Ta (space group Im-3m) and O₂ molecules.", "Magnetism: no moments survive from a start with parallel spins.", "Band gap (BEEF-vdW): 4.31 eV, indirect, from K to Γ. The least direct gap is 4.33 eV, at Γ."]}, "run_times": {"this_calculation": ["VASP, BEEF-vdW single point, 2 runs (30 atoms): 3.4 min (36 k-points, spin-polarised, light settings) and 5.6 min (72 k-points) on 32 vCPUs (AMD EPYC).", "The learned potential PET-OMat, finite-difference Hessian to precondition DFT's relaxation (30 atoms): 14 s on 4 vCPUs (AMD EPYC).", "VASP, BEEF-vdW relaxation (30 atoms, 36 k-points, 4 steps): 9.4 min on 32 vCPUs (AMD EPYC).", "VASP, BEEF-vdW single point with band energies (30 atoms, 36 k-points, bands at 65 k-points): 7.8 min on 32 vCPUs (AMD EPYC).", "Together these used 14 vCPU-hours."]}}